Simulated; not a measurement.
{"formula": "Ag4InF7", "space_group": "P-1", "property": "large polarons", "method": {"name": "r²SCAN, by Fröhlich's model and Feynman's solution of it, from the band masses, the Born charges and the vibrations at Γ", "program": "dft", "known_error": "In our tests on six simple semiconductors and halides, the electrons' coupling lay within 20% of the value that follows from measurements in five (listed by Devreese, arXiv:cond-mat/0004497) and was half of it in CuCl (whose measured phonon we took from memory), and holes, edges of d or f bands and compounds of Pb, Bi or Po weren't tested."}, "notes": ["Spin–orbit coupling is left out. Where an edge is made of the levels of In, other than s levels, it can change that carrier's mass severalfold, and the other values change with the mass.", "Masses are in electron masses, at the polar phonons' energy from each band edge, and α is the Fröhlich coupling. The model leaves out short-range forces, which can trap a carrier whatever its α.", "Here k is in the reciprocal vectors of the cell that is given.", "The remaining notes are on the crystal's structure and ground state.", "r²SCAN puts Cu's and Ag's filled d levels too high, so such a compound's gap is typically 1 to 2 eV too narrow, and can close."], "caution": "Some of these results are doubtful; see the notes after them.", "values": {"electron_frohlich_coupling": 4.41, "electron_polaron_binding_meV": 115, "electron_polaron_mass_m_e": 1.7, "hole_frohlich_coupling": 15.4, "hole_polaron_binding_meV": null, "hole_polaron_mass_m_e": null, "mean_longitudinal_polar_phonon_meV": 25}, "structure": {"cell": {"a": 4.141, "b": 5.452, "c": 8.52, "alpha": 90.06, "beta": 97.98, "gamma": 114.43}, "sites": [["Ag", "2i", 0.3044, 0.6512, 0.7035], ["Ag", "2i", 0.52, 0.1956, 0.6236], ["In", "1a", 0, 0, 0], ["F", "1d", 0.5, 0, 0], ["F", "2i", -0.0067, 0.8282, 0.2185], ["F", "2i", 0.2355, 0.3676, 0.1292], ["F", "2i", -0.125, 0.702, 0.5402]], "relaxed_in": "r²SCAN", "starting_structure": "a calculated one from the Alexandria database"}, "ground_state": {"method": "r²SCAN", "program": "dft", "energy_above_hull_meV_per_atom": 48, "magnetic_order": "none"}, "notes_on_the_results": {"notes": ["ε∞ is 3.48 and ε₀ is 21.1, and 1/ε∞ − 1/ε₀, as a mean over directions, is 0.231. The longitudinal polar modes that screen most lie between 10 and 60 meV. One mean stands for them only roughly.", "Electrons, at Γ: the conductivity mass is 0.55, and α uses ⟨√m⟩² = 0.58. Summed over the polar modes, α is 4.41, and with a mean phonon of 25 meV the length √(ħ/2mω) is 16.4 Å. The polaron is bound by 115 meV, and its mass is 1.7.", "Holes, at a point near k = (−0.05, 0.15, 0.23): the conductivity mass is 6.6, and α uses ⟨√m⟩² = 6.9. Summed over the polar modes, α is 15.37, and with a mean phonon of 25 meV the length √(ħ/2mω) is 4.7 Å. The polaron is bound by 685 meV, and its mass is 8100. With the band's anisotropy, the coupling adds to the polaron's mass, to first order, as α = 19.11 would in a round band. By direction and band, the masses run from about 2.9 to 31 or more, so one mass stands for them only roughly. The polaron's binding and mass count as no value, since so strongly coupled a carrier may well trap itself and hop, which a large polaron's model doesn't describe. At Γ the valence bands are within 0.03 eV of this edge, which a parabola with that conductivity mass wouldn't be, so the holes' values are rough.", "Each band within 0.12 eV of an edge is calculated out to 0.4 Å⁻¹ from it, and interpolated smoothly between the calculated directions. The conductivity mass is from the carriers' mean squared speed in those bands, by Boltzmann's weights. Their kT is set to two fifths of the phonons' energy, so that a parabolic band's current would be carried at that energy.", "For the coupling and the range of masses, a band is taken as a parabola in each direction, which understates α and the polaron's mass where it flattens further out. Where it doesn't reach the phonons' energy, the parabola is fitted where it comes nearest to that, and is rough. In the coupling, a split-off band counts by its Boltzmann factor at 300 K, or is left out if it's over 0.04 eV away and flat in some direction. A polaron's mass is the conductivity mass times the factor that Feynman's whole solution gives for the ellipsoid that best fits its band.", "With so narrow a calculated gap, ε∞ and a light band's mass can be far off, and the polarons' values with them.", "The remaining notes are on the crystal's structure and ground state.", "The crystal's relaxation moved far from the starting structure."]}, "run_times": {"this_property": ["r²SCAN DFPT Γ-point phonons, permittivity and Born charges with their ground state (12 atoms, 224 k-points, further k-points of its own for the field's response): 4.7 min on 16 vCPUs (AMD EPYC).", "r²SCAN single point with band energies, 2 runs (12 atoms, 140 k-points): 13 s (bands at 189 k-points) and 19 s (bands at 393 k-points) on 16 vCPUs (AMD EPYC).", "r²SCAN single point with band energies (12 atoms, 140 k-points, bands at 1 k-point): 18 s on 4 vCPUs (AMD EPYC).", "Together these used 85 vCPU-minutes."]}}